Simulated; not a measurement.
{"series": "A metal's adatom takes a ligand from the terrace and desorbs (the metal and its face: Al on Al(111); the atoms of that element that it already has: 1; its other ligands, which are O atoms: 0; the atoms of that element on the cell's terrace: 1)", "what_changes": "the element that it takes", "about": "These values are gathered from the members' own records, and the series may have further members that aren't given here. A pair of members is compared in the methods that have both. The methods disagree on it if two put it in opposite orders, each by more than any stated margin, and it's otherwise too close to tell if one is within that margin. Signs are counted likewise. A percentage is null where the mean size is within the margin. Agreement between methods doesn't show that they're right.", "quantities": [{"quantity": "the barrier to the ligand's uptake, from the lowest earlier minimum, in eV", "methods_and_checks": ["Plane-wave PAW DFT on slabs in the DFT code, with no zero-point terms. A learned potential proposed the structures, r²SCAN+rVV10 converged them, and any other method is a single point on those. This sort of step hasn't been checked against measurements. In a related check of 14 measured bonds of H, O, Cl and I atoms to metals, r²SCAN+rVV10 overbound by a mean 12% (28% in the four with a halogen), where RPBE erred by 5%. RPBE has no dispersion term, so can put a state that dispersion binds, as it does a large adsorbed molecule, far too high. The methods' agreement is therefore also counted without it. Each member's path starts from just one arrangement. So a difference of several tenths of an eV, or as much as a barrier itself, may only reflect the side from which the ligand comes, or a missed path."], "members": [{"member": "H", "note": "Its own record lists a doubt. It counts from a form of the surface 0.18 eV below the prepared one. The barrier's saddle is that of the approach across the terrace, with the new bond's atoms still 4.0 Å apart.", "r²SCAN+rVV10": 0.13, "rev-vdW-DF2": 0.09, "RPBE": 0.09}, {"member": "F", "note": "Its own record lists a doubt. Its saddle is very loose, or another motion's. It counts from a form of the surface 0.14 eV below the prepared one. The barrier's saddle is that of the approach across the terrace, with the new bond's atoms still 3.6 Å apart. The barrier counts from before a move of 2.8 Å to the path's start, whose own saddle wasn't located. ", "r²SCAN+rVV10": 0.06, "rev-vdW-DF2": 0.04, "RPBE": 0.06}, {"member": "Cl", "note": "Its own record lists a doubt. Its saddle is very loose, or another motion's. The barrier's saddle is that of the approach across the terrace, with the new bond's atoms still 3.7 Å apart.", "r²SCAN+rVV10": 0.04, "rev-vdW-DF2": 0.04, "RPBE": 0.06}, {"member": "Br", "note": "Its own record lists a doubt. Its saddle is very loose, or another motion's. The barrier's saddle is that of the approach across the terrace, with the new bond's atoms still 3.8 Å apart.", "r²SCAN+rVV10": 0.05, "rev-vdW-DF2": 0.04, "RPBE": 0.06}, {"member": "I", "note": "Its own record lists a doubt. The barrier's saddle is that of the approach across the terrace, with the new bond's atoms still 4.2 Å apart.", "r²SCAN+rVV10": 0.01, "rev-vdW-DF2": 0.01, "RPBE": 0.02}], "agreement": {"margin": 0.03, "all methods but RPBE": {"on_each_member's_sign": {"agree": 4, "disagree": 0, "too_close_to_tell": 1}, "on_each_pair's_order": {"agree": 4, "disagree": 0, "too_close_to_tell": 6}}, "all methods": {"on_each_member's_sign": {"agree": 4, "disagree": 0, "too_close_to_tell": 1}, "on_each_pair's_order": {"agree": 1, "disagree": 0, "too_close_to_tell": 9}}, "rev-vdW-DF2 against r²SCAN+rVV10": {"on_each_member's_sign": {"agree": 4, "disagree": 0, "too_close_to_tell": 1}, "on_each_pair's_order": {"agree": 4, "disagree": 0, "too_close_to_tell": 6}, "mean_difference": -0.014, "mean_absolute_difference_as_percent_of_the_mean_size": 24.1, "mean_absolute_difference_in_changes_between_members_as_percent_of_their_mean_size": 38.5}, "RPBE against r²SCAN+rVV10": {"on_each_member's_sign": {"agree": 4, "disagree": 0, "too_close_to_tell": 1}, "on_each_pair's_order": {"agree": 3, "disagree": 0, "too_close_to_tell": 7}, "mean_difference": 0.0, "mean_absolute_difference_as_percent_of_the_mean_size": 27.6, "mean_absolute_difference_in_changes_between_members_as_percent_of_their_mean_size": 50.0}}}, {"quantity": "the reaction energy of the ligand's uptake, to the lowest adsorbed product found, in eV", "methods_and_checks": ["Plane-wave PAW DFT on slabs in the DFT code, with no zero-point terms. A learned potential proposed the structures, r²SCAN+rVV10 converged them, and any other method is a single point on those. This sort of step hasn't been checked against measurements. In a related check of 14 measured bonds of H, O, Cl and I atoms to metals, r²SCAN+rVV10 overbound by a mean 12% (28% in the four with a halogen), where RPBE erred by 5%. RPBE has no dispersion term, so can put a state that dispersion binds, as it does a large adsorbed molecule, far too high. The methods' agreement is therefore also counted without it."], "members": [{"member": "H", "note": "Its own record lists a doubt. It counts from a form of the surface 0.18 eV below the prepared one.", "r²SCAN+rVV10": -0.48, "rev-vdW-DF2": -0.46, "RPBE": -0.47}, {"member": "F", "note": "Its own record lists a doubt. It counts from a form of the surface 0.14 eV below the prepared one.", "r²SCAN+rVV10": -0.57, "rev-vdW-DF2": -0.49, "RPBE": -0.41}, {"member": "Cl", "note": "Its own record lists a doubt.", "r²SCAN+rVV10": -0.35, "rev-vdW-DF2": -0.3, "RPBE": -0.26}, {"member": "Br", "note": "Its own record lists a doubt.", "r²SCAN+rVV10": -0.31, "rev-vdW-DF2": -0.27, "RPBE": -0.24}, {"member": "I", "note": "Its own record lists a doubt.", "r²SCAN+rVV10": -0.29, "rev-vdW-DF2": -0.26, "RPBE": -0.22}], "agreement": {"margin": 0.03, "all methods but RPBE": {"on_each_member's_sign": {"agree": 5, "disagree": 0}, "on_each_pair's_order": {"agree": 7, "disagree": 0, "too_close_to_tell": 3}}, "all methods": {"on_each_member's_sign": {"agree": 5, "disagree": 0}, "on_each_pair's_order": {"agree": 7, "disagree": 1, "too_close_to_tell": 2}}, "rev-vdW-DF2 against r²SCAN+rVV10": {"on_each_member's_sign": {"agree": 5, "disagree": 0}, "on_each_pair's_order": {"agree": 7, "disagree": 0, "too_close_to_tell": 3}, "mean_difference": 0.044, "mean_absolute_difference_as_percent_of_the_mean_size": 11.0, "mean_absolute_difference_in_changes_between_members_as_percent_of_their_mean_size": 19.2}, "RPBE against r²SCAN+rVV10": {"on_each_member's_sign": {"agree": 5, "disagree": 0}, "on_each_pair's_order": {"agree": 7, "disagree": 1, "too_close_to_tell": 2}, "mean_difference": 0.08, "mean_absolute_difference_as_percent_of_the_mean_size": 20.0, "mean_absolute_difference_in_changes_between_members_as_percent_of_their_mean_size": 43.8}}}, {"quantity": "the desorption energy of the lowest adsorbed product found, in eV", "methods_and_checks": ["Plane-wave PAW DFT on slabs in the DFT code, with no zero-point terms. A learned potential proposed the structures, r²SCAN+rVV10 converged them, and any other method is a single point on those. This sort of step hasn't been checked against measurements. In a related check of 14 measured bonds of H, O, Cl and I atoms to metals, r²SCAN+rVV10 overbound by a mean 12% (28% in the four with a halogen), where RPBE erred by 5%. RPBE has no dispersion term, so can put a state that dispersion binds, as it does a large adsorbed molecule, far too high. The methods' agreement is therefore also counted without it."], "members": [{"member": "H", "note": "Its own record lists a doubt.", "r²SCAN+rVV10": 2.51, "rev-vdW-DF2": 2.36, "RPBE": 2.0}, {"member": "F", "note": "Its own record lists a doubt.", "r²SCAN+rVV10": 2.28, "rev-vdW-DF2": 2.12, "RPBE": 1.7}, {"member": "Cl", "note": "Its own record lists a doubt.", "r²SCAN+rVV10": 2.23, "rev-vdW-DF2": 2.17, "RPBE": 1.59}, {"member": "Br", "note": "Its own record lists a doubt.", "r²SCAN+rVV10": 2.29, "rev-vdW-DF2": 2.24, "RPBE": 1.6}, {"member": "I", "note": "Its own record lists a doubt.", "r²SCAN+rVV10": 2.43, "rev-vdW-DF2": 2.38, "RPBE": 1.63}], "agreement": {"margin": 0.03, "all methods but RPBE": {"on_each_member's_sign": {"agree": 5, "disagree": 0}, "on_each_pair's_order": {"agree": 7, "disagree": 1, "too_close_to_tell": 2}}, "all methods": {"on_each_member's_sign": {"agree": 5, "disagree": 0}, "on_each_pair's_order": {"agree": 4, "disagree": 3, "too_close_to_tell": 3}}, "rev-vdW-DF2 against r²SCAN+rVV10": {"on_each_member's_sign": {"agree": 5, "disagree": 0}, "on_each_pair's_order": {"agree": 7, "disagree": 1, "too_close_to_tell": 2}, "mean_difference": -0.094, "mean_absolute_difference_as_percent_of_the_mean_size": 4.0, "mean_absolute_difference_in_changes_between_members_as_percent_of_their_mean_size": 45.1}, "RPBE against r²SCAN+rVV10": {"on_each_member's_sign": {"agree": 5, "disagree": 0}, "on_each_pair's_order": {"agree": 6, "disagree": 1, "too_close_to_tell": 3}, "mean_difference": -0.644, "mean_absolute_difference_as_percent_of_the_mean_size": 27.4, "mean_absolute_difference_in_changes_between_members_as_percent_of_their_mean_size": 97.2}}}, {"quantity": "the reaction energy, to the product in the gas, in eV", "methods_and_checks": ["Plane-wave PAW DFT on slabs in the DFT code, with no zero-point terms. A learned potential proposed the structures, r²SCAN+rVV10 converged them, and any other method is a single point on those. This sort of step hasn't been checked against measurements. In a related check of 14 measured bonds of H, O, Cl and I atoms to metals, r²SCAN+rVV10 overbound by a mean 12% (28% in the four with a halogen), where RPBE erred by 5%. RPBE has no dispersion term, so can put a state that dispersion binds, as it does a large adsorbed molecule, far too high. The methods' agreement is therefore also counted without it."], "members": [{"member": "H", "note": "Its own record lists a doubt. It counts from a form of the surface 0.18 eV below the prepared one.", "r²SCAN+rVV10": 2.03, "rev-vdW-DF2": 1.89, "RPBE": 1.53}, {"member": "F", "note": "Its own record lists a doubt. It counts from a form of the surface 0.14 eV below the prepared one.", "r²SCAN+rVV10": 1.71, "rev-vdW-DF2": 1.63, "RPBE": 1.29}, {"member": "Cl", "note": "Its own record lists a doubt.", "r²SCAN+rVV10": 1.88, "rev-vdW-DF2": 1.88, "RPBE": 1.33}, {"member": "Br", "note": "Its own record lists a doubt.", "r²SCAN+rVV10": 1.98, "rev-vdW-DF2": 1.97, "RPBE": 1.36}, {"member": "I", "note": "Its own record lists a doubt.", "r²SCAN+rVV10": 2.14, "rev-vdW-DF2": 2.11, "RPBE": 1.41}], "agreement": {"margin": 0.03, "all methods but RPBE": {"on_each_member's_sign": {"agree": 5, "disagree": 0}, "on_each_pair's_order": {"agree": 8, "disagree": 1, "too_close_to_tell": 1}}, "all methods": {"on_each_member's_sign": {"agree": 5, "disagree": 0}, "on_each_pair's_order": {"agree": 6, "disagree": 2, "too_close_to_tell": 2}}, "rev-vdW-DF2 against r²SCAN+rVV10": {"on_each_member's_sign": {"agree": 5, "disagree": 0}, "on_each_pair's_order": {"agree": 8, "disagree": 1, "too_close_to_tell": 1}, "mean_difference": -0.052, "mean_absolute_difference_as_percent_of_the_mean_size": 2.7, "mean_absolute_difference_in_changes_between_members_as_percent_of_their_mean_size": 34.7}, "RPBE against r²SCAN+rVV10": {"on_each_member's_sign": {"agree": 5, "disagree": 0}, "on_each_pair's_order": {"agree": 8, "disagree": 1, "too_close_to_tell": 1}, "mean_difference": -0.564, "mean_absolute_difference_as_percent_of_the_mean_size": 29.0, "mean_absolute_difference_in_changes_between_members_as_percent_of_their_mean_size": 73.3}}}]}